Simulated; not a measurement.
{"film": "amorphous In–Ga oxide (In:Ga = 1:2)", "defect": "one added H", "series": "Added H atoms in amorphous In–Ga oxide (In:Ga = 1:2), from site to site", "method": "Plane-wave PAW DFT in our DFT code, at the one k-point (¼, ¼, ¼) and at the film's own fixed lattice. r²SCAN found the structures, with the middle of a smooth cutoff at 330 eV in the searches and then at 540 eV. HSE06, DD-PBE0 and HISS are single points at those structures, at 510 eV. DD-PBE0 has 1/ε∞ = 0.284 of exact exchange, by the film's calculated ε∞, and HISS is a double range-separated hybrid. An even number of electrons was relaxed without spin, and then tested for a lower magnetic state in r²SCAN, but in the hybrids only at saddles with a narrow gap. \"HSE06, relaxed\" is no single point, but has each structure converged again in HSE06. At each charge DFT relaxed starting structures about the site, and for a full shell that stayed there a learned potential proposed more. The lowest form at the site was taken, which needn't be the lowest in the cell. Where hops were searched, it then settled, step by step, into any lower minimum that it reaches with its electrons kept, either over less than 0.2 eV or, if that minimum is no hop away, by a way no higher than its lowest hop. Values are for the settled form unless they say otherwise. H was searched throughout one sphere, of radius 3.5 Å about an O, so its forms lie at different places. At +1 it's a hydroxyl. At −1 it was searched as H⁻ on metal, and separately as a hydroxyl beside two electrons that metals trap within 4.2 Å of the H, and a level takes the lower of those in each method unless it says otherwise. That second search mostly began by drawing two metals together as the O between them made way. It had no learned potential, hops or settling, so how fast its form arises is unknown, and charge 0 wasn't started from it. A formation energy has the Fermi level at the conduction edge, counts O from ½O₂ and H from ½H₂ at rest, and has Kumagai and Oba's correction for a charge's images. A level (q/q′) is the Fermi level at which those charges tie. Levels are counted from the same method's conduction edge in the perfect cell, with its atoms at rest, so a negative one is in the gap and a positive one in the band. That edge is at Γ, from a 2×2×2 mesh. Electrons that spread over more than a quarter of the atoms are the band's, and give no value. Atoms' shares and charges, lengths and harmonic wavenumbers are r²SCAN's. A free energy adds the ideal gas and three modes for each atom that comes or goes, and no other change in the film's vibrations or edges. To see whether the glass itself had relaxed, each full shell's form was undone, with any missing O put back in the best of up to 25 holes. A form one hop away wasn't, and may include such a gain. It's the end of one of the lowest few hops, and others may end lower. In, Ga and Zn count as bonded to O within 2.65, 2.35 and 2.5 Å, and to H within 2.45, 2.2 and 2.25. A bond to O is broken or made if it passes that by 0.15 Å on both sides. Coordinates are in Å from the O, the vacant site, the H or the middle of two H.", "film's_making": "The film is modelled by 8 cubic, periodic and stoichiometric cells of 180 atoms, with no surface and no hydrogen of their own. A learned potential cooled each from a melt, at 10 K/ps from 1,900 to 700 K, at no pressure. r²SCAN relaxed the cells to zero pressure, though a cube keeps a shear stress of about 1 GPa, and aged them: it put a vacancy (neutral, and +2) or a proton at each O, or a hydride beside each metal atom, relaxed, undid that and relaxed again, and kept any form that was over 0.04 eV lower with no O–O or metal–metal bond. A wider search can still find lower ones. A sputtered or ALD film isn't made so, and its structure may differ.", "known_errors": "At 34 sites r²SCAN's search was repeated with twice the effort and another seed. Of their 60 forms, 49 kept their energy within 0.05 eV. Seven came out lower, by up to 0.4 eV (about 30% of r²SCAN's gap), and four higher, by up to 0.75. Forms in five compositions were relaxed again in cells eight times as large, in r²SCAN at the lower cutoff and with no new search. Some bare vacancies then gave their electrons to the band, and fell by 0.4 to 1.5 eV (30% of r²SCAN's gap or more), so the small cell can hold forms that a film wouldn't. They were all three neutral ones whose filled level lay within 0.3 eV of the conduction edge, three of 13 from there to 0.7, and seven of nine at +1 within 0.6, but none of 13 deeper forms. With electrons kept at the defect, 39 levels moved by 0.05 eV (root mean square; 4% of that gap), and 81 formation energies by 0.06, but 20 others, in which more than five atoms move over 0.5 Å, by 0.18 (15%). At the same structures, 16 r²SCAN levels differed in VASP by 0.04 eV, and 40 formation energies by 0.07 (root mean squares; 3 and 5% of the gap). From each method's conduction edge, 29 levels lay on average 0.57 eV higher in r²SCAN than in the RPA with G₀W₀'s edge, and 0.40 higher in HSE06 (19 and 14% of G₀W₀'s gap). DD-PBE0's and HISS's differed from the RPA's by 2 and 5% of it (root mean squares), though their gaps are 17% wider. Those tests were made before the hydroxyl was searched at −1. With about twice the starts its energy stayed within 0.05 eV at 17 of 24 sites, fell at six, by up to 0.3 eV (about 25% of r²SCAN's gap), and rose at one, by 0.4. A site then also starts from the whole cell's other minima, which lowered about one in eight, by a median of 0.3 eV and up to 1.2. Others may be missed by as much. In cells eight times as large, 20 forms with two electrons trapped beside one H were relaxed again too. Five of the nine whose filled level lay over r²SCAN's conduction edge or within 0.3 eV of it gave them to the band, but none of 11 deeper ones. With their electrons kept, their levels moved by 0.05 eV (root mean square; 3% of r²SCAN's gap). With the hydroxyl, 13 r²SCAN levels differed in VASP by 0.02 eV (2% of the gap), and 11 lay on average 0.57 eV over the RPA's, HSE06's 0.36 over, DD-PBE0's 0.04 under and HISS's 0.06 over (19, 12, 1 and 2% of G₀W₀'s gap). The correction for images puts its whole charge at the H, which by a model of two point charges lowers its level by about 0.02 eV.", "lab_check": "We found no measured thermodynamic level or formation energy of this defect in an amorphous film, so those and their trends with composition are unchecked. r²SCAN and HSE06 make H a shallow donor in crystalline ZnO, In₂O₃ and β-Ga₂O₃, as H or muonium is observed to be, while DD-PBE0 and HISS put its (+1/−1) level 0.3 eV under β-Ga₂O₃'s conduction edge. In dense amorphous InGaZnO₄ each method makes the lowest H⁺ stabler than the lowest H⁻ up to the conduction edge, in all eight cells, and in HSE06 no neutral atom was stable at any of 58 sites, as measured carriers and muons imply. A hydroxyl beside two trapped electrons, which was searched after that check, is stabler than the cell's lowest H⁺ at the edge in one of them in DD-PBE0 and HISS, and in none in r²SCAN or HSE06. With no bar set, H⁻'s filled level there (at the 50 or so sites where it stood out from the valence band) was on average 27% shallower in HSE06 than a measured state that grows with H but may be OH's, and 3 to 6% deeper in HISS and DD-PBE0. Five of hydrogen's harmonic wavenumbers in crystalline ZnO and In₂O₃ were 5.3% from measured ones in r²SCAN (root mean square, with the stretches' anharmonicity taken out), which just misses our bar of 5%. HSE06's gap of amorphous InGaZnO₄ is 21% under measured ones, and DD-PBE0's and HISS's are 8 to 9% over.", "cell": {"atoms": "In24 Ga48 O108", "side_Å": 13.1, "film's_density_g/cm³": 5.82}, "site": "cell 4, site 116, an O that was chosen at random, apart from its cell's others", "cell's_gap_eV": {"r²SCAN": 1.86, "HSE06": 2.96, "DD-PBE0": 4.0, "HISS": 3.95, "HSE06, relaxed": 3.01}, "calculated_static_permittivity_in_the_correction": 12.8, "charges": [{"charge": "+1", "starting_structures": "60, of which 4 went to another place or bonding", "hydrogen_is": "a hydroxyl", "hydrogen": [{"nearest_O_Å": 0.971, "next_O_Å": 2.54, "between_those_O_Å": 2.97, "nearest_O's_metals": "Ga at 1.93 Å (5 O), In at 2.41 Å (7 O)", "Bader_charge_e": 0.59}], "from_the_chosen_site_Å": 2.6, "film's_change": {"furthest_move": "O by 0.68 Å", "move_over_0.5_Å": "1 O", "bonds_broken": "1 In–O", "bonds_made": "1 In–O"}, "atoms_within_3.5_Å_xyz": "H 0.00 0.00 0.00; O 0.22 -0.77 0.55; Ga 1.77 -1.44 -0.40; O -2.05 1.09 1.04; O 1.38 -0.55 -2.16; In -0.52 0.31 2.58; O 0.55 1.99 1.91; O -0.71 2.82 -0.71; Ga -2.97 -0.51 0.73; O 3.11 -0.10 -0.25; In -0.84 -3.17 -0.37; Ga 2.62 0.78 -1.88; O -3.13 0.26 -1.10; Ga -2.52 2.14 -0.69; O -1.31 -2.24 -2.17; O 2.11 2.42 -1.30; O 1.18 -3.08 -1.07", "H's_wavenumbers_cm⁻¹": [3681, 1006, 570], "formation_energy_eV": {"r²SCAN": -0.53, "HSE06": -0.36, "DD-PBE0": 0.06, "HISS": -0.01, "HSE06, relaxed": -0.34}, "of_which_the_images'_correction_in_r²SCAN_eV": 0.12, "to_add_for_a_free_energy_eV": {"for its H, against 0.05 bar of H₂": {"250 °C": 0.56}}}, {"charge": "0", "searched_without": "any start from the hydroxyl beside trapped electrons, which with one electron may be a form too, and the lowest", "starting_structures": "2, of which 2 gave electrons to the conduction band", "no_form": "r²SCAN found none here, and the hybrids weren't tried."}, {"charge": "−1", "searched_as": "H⁻ on metal", "starting_structures": "45, of which 6 went to another place or bonding and 7 gave electrons to the conduction band", "hydrogen_is": "H on metal", "hydrogen": [{"nearest_O_Å": 2.279, "its_metals": "In at 1.81 Å (4 O), In at 1.86 Å (5 O)", "Bader_charge_e": -0.42}], "from_the_chosen_site_Å": 2.12, "film's_change": {"furthest_move": "O by 0.77 Å", "move_over_0.5_Å": "3 O", "bonds_broken": "1 In–O and 2 Ga–O", "bonds_made": "1 In–O and 1 Ga–O"}, "atoms_within_3.5_Å_xyz": "H 0.00 0.00 0.00; In -1.31 1.25 -0.12; In -0.01 -1.70 0.74; O 1.82 0.67 -1.20; O -1.71 -1.74 -0.60; O -0.71 1.61 1.88; Ga 1.47 -0.98 -1.97; O 2.16 -0.57 1.67; O 1.49 -2.31 -0.66; O -1.53 0.73 -2.35; O -0.03 2.81 -0.89; O -0.71 -1.12 2.69; Ga 2.89 0.72 0.48; Ga -1.63 -1.11 -2.33; Ga 1.35 2.28 -1.98; O 2.10 2.47 0.70; O 0.02 -1.75 -2.88; Ga 0.75 2.71 1.95; Ga -0.17 0.56 3.42; O -3.14 -0.37 1.49", "H's_wavenumbers_cm⁻¹": [1658, 1058, 686], "highest_filled_Kohn–Sham_level_with_over_8%_on_H,_where_near_or_over_the_valence_edge_eV": {"r²SCAN": -1.65, "HSE06": -2.59, "DD-PBE0": -3.6, "HISS": -3.48, "HSE06, relaxed": -2.61}, "formation_energy_eV": {"r²SCAN": 1.11, "HSE06": 0.85, "DD-PBE0": 0.39, "HISS": 0.39, "HSE06, relaxed": 0.82}, "of_which_the_images'_correction_in_r²SCAN_eV": 0.11, "to_add_for_a_free_energy_eV": {"for its H, against 0.05 bar of H₂": {"100 °C": 0.33}}}, {"charge": "−1", "searched_as": "a hydroxyl beside two trapped electrons", "starting_structures": "99, of which 6 trapped their charge elsewhere in the film, 38 gave electrons to the conduction band and 11 went to another place or bonding. The structure given was relaxed from a minimum of another search in this cell", "hydrogen_is": "a hydroxyl", "hydrogen": [{"nearest_O_Å": 0.98, "next_O_Å": 1.99, "between_those_O_Å": 2.9, "nearest_O's_metals": "Ga at 1.89 Å (5 O), In at 2.27 Å (6 O)", "Bader_charge_e": 0.61}], "trapped_electrons": {"of_the_highest_filled_level": "In with 4 O has 21% (and gains 0.61 e), In with 4 O has 17% (and gains 0.51 e)", "closest_of_those_metals": "In–In at 2.76 Å, against 4.58 in the perfect film"}, "from_the_chosen_site_Å": 3.15, "film's_change": {"furthest_move": "In by 2.03 Å", "move_over_0.5_Å": "1 In, 8 O and 2 Ga", "bonds_broken": "4 In–O and 2 Ga–O", "bonds_made": "3 In–O and 3 Ga–O"}, "atoms_within_3.5_Å_xyz": "H 0.00 0.00 0.00; O -0.79 0.33 0.48; O 1.53 0.17 -1.25; Ga -2.19 -0.93 0.44; O -0.31 -1.98 -1.42; In 0.28 1.78 1.87; Ga 0.44 -0.71 -2.57; O 1.36 0.07 2.44; O 0.77 2.70 0.00; Ga -1.82 1.40 -1.76; O -0.24 1.08 -2.70; O -2.72 -0.14 -1.36; Ga 1.32 2.08 -1.84; O -1.24 -2.29 1.73; O 2.05 -2.29 0.66; Ga 1.06 -3.06 -0.67; In 0.92 -2.13 2.44", "H's_wavenumbers_cm⁻¹": [3466, 1081, 719], "trapped_electrons'_Kohn–Sham_level_eV": {"r²SCAN": -0.46, "HSE06": -1.05, "DD-PBE0": -1.96, "HISS": -1.59, "HSE06, relaxed": -1.15}, "formation_energy_eV": {"r²SCAN": 0.48, "HSE06": 0.41, "DD-PBE0": 0.04, "HISS": 0.34, "HSE06, relaxed": 0.36}, "of_which_the_images'_correction_in_r²SCAN_eV": 0.07, "relaxed_at_+1,_in_r²SCAN_at_the_lower_cutoff": {"over_the_form_given_at_+1_eV": 0.1, "film's_furthest_atom_from_its_first_place_Å": 1.41}}], "level_(+1/−1)_from_the_conduction_edge_eV": {"r²SCAN": 0.51, "HSE06": 0.39, "DD-PBE0": -0.01, "HISS": 0.17, "HSE06, relaxed": 0.35}, "that_level_with_each_form_at_−1_eV": {"searched as H⁻ on metal": {"r²SCAN": 0.82, "HSE06": 0.61, "DD-PBE0": 0.17, "HISS": 0.2, "HSE06, relaxed": 0.58}, "searched as a hydroxyl beside two trapped electrons": {"r²SCAN": 0.51, "HSE06": 0.39, "DD-PBE0": -0.01, "HISS": 0.17, "HSE06, relaxed": 0.35}}, "stable_charge_at_the_conduction_edge,_before_any_hop": {"r²SCAN": "+1", "HSE06": "+1", "DD-PBE0": "−1", "HISS": "+1", "HSE06, relaxed": "+1"}, "those_methods_agree_on_it": false, "notes": ["In the first form at −1, the film doesn't go back once the defect is undone, but in r²SCAN stays 0.06 eV over where it began.", "In the second form at −1, a start whose charge was trapped further off, and so doesn't count as this defect's, lay 0.2 eV lower in the search.", "In the second form at −1, the film doesn't go back once the defect is undone, but in r²SCAN stays 0.28 eV over where it began."], "note_on_the_runs": "A run of rough relaxations has up to four, with the time of all and the steps of the longest.", "run_times": ["rough r²SCAN relaxations of a search, in our DFT code, 30 runs (180 to 181 atoms): 46 to 529 s each on 8 vCPUs (AMD EPYC).", "relaxations with a learned potential, and not DFT, 2 runs (181 atoms): 9 to 11 s each on one shared H100.", "rough r²SCAN relaxations of a search, in our DFT code, 31 runs (180 to 181 atoms): 81 to 3,078 s each on 4 vCPUs (AMD EPYC, Intel Xeon).", "r²SCAN relaxation and single point, in our DFT code, 5 runs (180 to 181 atoms): 174 to 346 s each on 8 vCPUs (AMD EPYC, Intel Xeon).", "single points in HSE06, DD-PBE0, HISS, with the search for lower states, in our DFT code (181 atoms): 1,227 s on 16 vCPUs (Intel Xeon).", "HSE06 relaxation and single point, in our DFT code, 3 runs (181 atoms): 24 to 36 s each on one H100.", "r²SCAN force constants by finite differences, in our DFT code, 3 runs (181 atoms): 293 to 397 s each on 8 vCPUs (AMD EPYC, Intel Xeon).", "single points in HSE06, DD-PBE0, HISS, with the search for lower states, in our DFT code, 2 runs (181 atoms): 39 to 43 s each on one H100.", "the molecule H₂ in each method, in our DFT code (2 atoms): 43 s on one H200.", "rough r²SCAN relaxations of a search, in our DFT code (180 atoms): 8 s on one H200.", "r²SCAN relaxation and single point, in our DFT code (180 atoms): 12 s on one H200.", "single points in HSE06, DD-PBE0, HISS, with the search for lower states, in our DFT code (180 atoms): 38 s on one H200.", "HSE06 relaxation and single point, in our DFT code (180 atoms): 19 s on one H200.", "single points in r²SCAN, HSE06, DD-PBE0, HISS, with the search for lower states, in our DFT code (180 atoms): 125 s on one H200.", "single points in HSE06, with the search for lower states, in our DFT code (180 atoms): 38 s on one H200."]}